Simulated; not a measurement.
{"formula": "Ni21Si2B6", "space_group": "Fm-3m", "property": "Bader charges", "method": {"name": "r²SCAN, with Bader's analysis of the density", "program": "our DFT code", "known_error": "In our tests on over 100 crystals, our DFT code's and VASP's mean charges of an element differed by 0.01 e in the median, and by about 0.3 e at most, in perchlorates, where our DFT code's match a calculation with all the electrons."}, "notes": ["Sites are numbered by element in the order of the structure's list, and are given only where an element's atoms differ by 0.05 e or more.", "A Bader charge is not an oxidation state: in a salt it's usually smaller, and in an alloy it also counts how the atoms share the space.", "Our own script averages the atoms' charges, and gives any maximum of the density on a bond between two like atoms of a non-metal or metalloid to those atoms.", "Electrons between the atoms, as in an electride, count as an atom's unless the density has a maximum there.", "The remaining notes are on the crystal's structure and ground state.", "r²SCAN can give a metal moments that are too large, or that the real one lacks, and can choose the wrong order."], "structure": {"cell": {"a": 10.318}, "sites": [["Ni", "4a", 0, 0, 0], ["Ni", "32f", 0.3792, 0.3792, 0.3792], ["Ni", "48h", 0, 0.1688, 0.1688], ["Si", "8c", 0.25, 0.25, 0.25], ["B", "24e", 0.2737, 0, 0]], "relaxed_in": "r²SCAN", "starting_structure": "a calculated one from the Alexandria database"}, "values": {"mean_charges_e": {"Ni": 0.02, "Si": 0.66, "B": -0.29}, "charges_of_unlike_sites_e": {"Ni1": 0.18, "Ni2": -0.07, "Ni3": 0.06}, "mean_basin_volumes_Å3": {"Ni": 10.0, "Si": 11.6, "B": 7.1}}, "ground_state": {"method": "r²SCAN", "program": "our DFT code", "energy_above_hull_meV_per_atom": 12, "magnetic_order": "ferromagnetic"}, "run_times": {"this_property": ["Our DFT code, r²SCAN single point with Bader charges (29 atoms, 8×8×8 k-mesh, spin-polarised): 1.8 min on 16 vCPUs (Intel Xeon)."]}}